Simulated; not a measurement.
{"formula": "K3Mn2I2Cl5", "space_group": "I4/mmm", "property": "band gap", "method": {"name": "HSE06, without phonons or spin–orbit coupling, but for the values that name the coupling", "program": "dft"}, "notes": ["Whether the gap is direct is judged in the zone of the magnetic cell, which is twice as large as the crystal's primitive cell and folds its bands.", "Excitations within a partly filled d shell can absorb light far below this gap.", "That is with the moments along c, and is only an estimate, since a magnet's band edges may be other states in the two methods.", "The remaining notes are on the crystal's structure and ground state.", "r²SCAN+U+rVV10 can choose the wrong magnetic order, or give one to a crystal that really has none."], "values": {"band_gap_eV": 4.85, "gap_type": "indirect", "least_direct_gap_eV": 4.94, "band_gap_with_spin_orbit_eV": 4.66, "sizes_of_the_largest_moments_within_atomic_spheres_μB": {"Mn": 4.46}}, "structure": {"cell": {"a": 5.034, "c": 27.229}, "sites": [["K", "2a", 0, 0, 0], ["K", "4e", 0, 0, 0.1701], ["Mn", "4e", 0, 0, 0.4068], ["I", "4e", 0, 0, 0.3018], ["Cl", "2b", 0, 0, 0.5], ["Cl", "8g", 0, 0.5, 0.0889]], "relaxed_in": "r²SCAN+U+rVV10 (U = 1.7 eV on Mn)", "starting_structure": "a calculated one from the Alexandria database"}, "ground_state": {"method": "r²SCAN+U+rVV10", "program": "dft", "energy_above_hull_meV_per_atom": 2, "band_gap_eV": 4.17, "band_gap_with_spin_orbit_eV": 3.98, "magnetic_order": "antiferromagnetic"}, "notes_on_the_results": {"notes": ["The gap with spin–orbit coupling is HSE06's, less the 0.19 eV that the coupling takes from the gap in r²SCAN+U+rVV10 on this structure."], "on_the_method": {"known_error": "We have no test on such salts of divalent manganese, and in our tests on ten ionic halides without moments, to which it gave 4 to 6 eV, HSE06 was 1.1 to 2.6 eV narrower than the measured band gap."}}, "run_times": {"this_property": ["HSE06 single point with band energies (24 atoms, 15 k-points, bands at 7 k-points, spin-polarised): 32 s on 32 vCPUs (AMD EPYC)."]}}